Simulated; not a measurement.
{"film": "amorphous CaMgSi₂O₆", "guest": "Ti", "method": "Plane-wave PAW DFT in our DFT code, at Γ, in fixed periodic cells with one added atom of the guest. Many starts were proposed by a learned potential, and r²SCAN found every structure here, with a cutoff of 330 eV, coarse grids and a held total spin. Energies are single points at those structures, with a free spin and the program's search for lower electronic states, in r²SCAN, r²SCAN+rVV10 and PBEsol at 570 eV, and in HSE06 and DD-PBE0 at 510 eV. (The cutoffs are smooth, and the program's warnings quote their upper ends, 10% higher.) Another method may prefer another site, spin or path than r²SCAN's. DD-PBE0 is PBE0 with 1/ε∞ of exact exchange, here 0.38. A full shell with a wide gap was tested for a magnetic state only in r²SCAN. There is no spin–orbit coupling, and no thermal or zero-point term. A cell's highest filled and lowest empty Kohn–Sham levels are given where they lie at the guest, shifted for its images, which can put them outside the gap.", "cells": "The film is modelled by 6 periodic cells, with no surface, which were chosen from 8 for a low energy, a wide gap and few dangling bonds. First the learned potential PET-MAD-S 1.6 quenched them from the melt at a median rate of about 70 K/ps, with springs to keep hot anions from pairing. r²SCAN, in an earlier build of our DFT code, then aged each by keeping whichever of over 100 local disturbances lowered it, and r²SCAN+rVV10 relaxed it to zero stress. This record uses 2 of them.", "check_against_measurements": "We found no measured energy of solution or charge level to check these against. Ten ions' bonds in silica, two silicate glasses and As₂Se₃ were a mean of 3.7% from those in X-ray absorption, and mostly too long, which missed our mark of 3%. The measured ions have compensating charges nearby, which these lack, and six are in a glass of another composition.", "known_errors": "Cells scatter by a median 0.14 eV, and in 10 trials another seed's first search moved the stablest energy by a mean of 0.15 eV (each about 6% of a typical one), and at worst by 0.65 eV. In cells four times as large, 9 energies at charge +1 moved by a mean of 0.02 eV (about 1%), 16 at +2 by 0.10 eV (2%), and 10 at higher charges by 0.25 eV (5%), and at worst by 0.53 eV. About a tenth of charged sites have a potential that is centred away from the guest, and can be further off. VASP's r²SCAN, at the same structures, differed from 21 energies of solution by a mean of 0.04 eV (1.5%). A search twice as hard found a site over 0.1 eV lower for 16 of 81 charges, and ended that much higher for 3. Real films have rarer and deeper sites, and other defects, than a few small cells do, and their density may differ.", "film_alone": {"atoms_in_a_cell": {"Ca": 11, "Mg": 11, "O": 66, "Si": 22}, "density_g_per_cm3": 2.88, "r²SCAN_permittivity_at_Γ_as_a_median_of_three_cells": {"static": 7.91, "optical": 2.63}, "gap_at_Γ_eV": {"r²SCAN": 4.8, "r²SCAN+rVV10": 4.7, "PBEsol": 4.13, "HSE06": 5.9, "DD-PBE0": 7.95}}, "definitions": "An energy of solution is that of moving one atom from its own crystal (hcp Ti, relaxed in each semilocal method on a dense mesh), or from the vacuum, to the lowest site found in a cell. Any electrons go to or from the middle of that method's gap. A real contact sets another Fermi level, and each eV higher adds the charge × 1 eV, so a negative energy needn't mean that the metal dissolves. A charge is the whole cell's, and needn't be the guest's oxidation state. Its images are corrected by Kumagai and Oba's scheme. Charges from 0 to +4 were tried. A learned potential relaxed over 100 starts in a cell, in its voids and its bonds, and at each charge r²SCAN relaxed the lowest few and some others. In cell 1 r²SCAN also started from low sites found there for Mn, Ni and Mo. In cell 2 r²SCAN also started from low sites found there for Co, Mo and Ir. The guest replaces no atom, so a slow reaction with the film could end lower. A charge has values only if r²SCAN leaves no loose electron, hole or spin in the film in at least half of the cells, though the film's own bonds may take up or give a pair of electrons. A level under 0 or over the gap lies in a band. Two of the film's atoms count as bonded up to 0.33 Å over their covalent radii's sum, unless both are Si, Ge, B or P and they share two or more N, O or C neighbours. A bond is listed as broken or made only if their distance also changes by over 0.5 Å, and a metal's contacts with metals, Si or Ge aren't listed.", "stablest_charge_at_mid-gap": {"r²SCAN": "+3", "r²SCAN+rVV10": "+3", "PBEsol": "+3", "HSE06": "+3", "DD-PBE0": "+3"}, "its_mean_energy_of_solution_eV": {"from_its_crystal": {"r²SCAN": -2.61, "r²SCAN+rVV10": -2.86, "PBEsol": -2.16}, "from_the_free_atom": {"r²SCAN": -7.26, "r²SCAN+rVV10": -7.74, "PBEsol": -7.99, "HSE06": -7.79, "DD-PBE0": -8.33}}, "references'_moments_μB": {"the_free_atom": {"r²SCAN": 4.0, "r²SCAN+rVV10": 4.0, "PBEsol": 4.0, "HSE06": 2.0, "DD-PBE0": 2.0}}, "mean_charge_levels_over_the_valence_edge_eV": {"r²SCAN": {"+4/+3": 1.5, "+3/+1": 3.23, "+1/0": 3.91}, "r²SCAN+rVV10": {"+4/+3": 1.5, "+3/+1": 3.22, "+1/0": 3.89}, "PBEsol": {"+4/+3": 1.59, "+3/+2": 2.78, "+2/+1": 2.86, "+1/0": 3.67}, "HSE06": {"+4/+3": 2.0, "+3/+1": 4.07, "+1/0": 4.73}, "DD-PBE0": {"+4/+3": 2.91, "+3/+1": 5.36, "+1/0": 5.93}}, "methods_agree_on": {"the_stablest_charge": true, "the_sign_from_its_crystal": true, "the_sign_from_the_free_atom": true}, "by_charge": {"0": {"mean_from_its_crystal_eV": {"r²SCAN": 0.54, "r²SCAN+rVV10": 0.42, "PBEsol": 0.95}, "mean_from_the_free_atom_eV": {"r²SCAN": -4.11, "r²SCAN+rVV10": -4.46, "PBEsol": -4.88, "HSE06": -3.76, "DD-PBE0": -3.61}, "r²SCAN_lowest_sites": {"cell 1": {"from_its_crystal_eV": 0.56, "film's_bonds_changed": {"broken": {"Ca–O": 20, "Mg–O": 13, "Si–O": 4}, "made": {"Ca–O": 19, "Mg–O": 13, "Si–O": 3}}, "neighbours_Å": "O 1.97, O 2.23, O 2.29, O 2.30, O 2.38, Si 2.53", "guest's_Bader_charge_e": 1.47, "cell's_moment_μB": 2.0, "guest's_Hirshfeld_moment_μB": 1.47, "highest_filled_level": {"over_the_film's_valence_edge_eV": 4.32, "share_on_the_guest": 0.68}, "atoms_within_3.6_Å_of_the_guest_xyz": "O -0.50 -1.51 -1.17; O 1.41 1.69 0.36; O -2.04 -0.26 1.00; O 1.97 -0.36 -1.13; O 1.30 -1.60 1.20; Si -1.94 1.09 -1.20; Si 2.57 1.03 -0.60; Mg -2.27 -1.76 -0.35; O -0.45 0.94 2.75; Ca 0.51 -0.46 -2.99; Si -1.81 0.04 2.56; Mg 0.55 -1.09 3.01; Mg 1.66 1.77 2.36; O -3.08 -0.14 -1.40"}, "cell 2": {"from_its_crystal_eV": 0.52, "film's_bonds_changed": {"broken": {"Ca–O": 1, "Mg–O": 1, "Si–O": 2}, "made": {"Mg–O": 3}}, "neighbours_Å": "O 2.09, O 2.17, O 2.21, O 2.24, Si 2.73", "guest's_Bader_charge_e": 1.46, "cell's_moment_μB": 2.0, "guest's_Hirshfeld_moment_μB": 1.59, "highest_filled_level": {"over_the_film's_valence_edge_eV": 3.53, "share_on_the_guest": 0.78}, "atoms_within_3.6_Å_of_the_guest_xyz": "O -1.12 0.64 1.64; O -0.33 2.05 -0.60; O -0.43 -2.17 0.12; O 0.99 0.21 -2.00; Si 1.40 -0.85 2.18; Si -0.28 1.92 2.18; Si 2.56 0.12 -1.54; O 2.71 1.46 -0.48; O 1.07 2.49 1.59; Ca -0.79 -0.66 -3.07; Si -1.74 2.49 -1.20; O 2.93 -1.25 -0.84; Mg 1.29 3.06 -0.33; Si -1.04 -3.09 -1.05; O -1.97 1.42 -2.42; O 1.56 -2.50 1.91; O -3.45 -0.61 0.38"}}}, "+1": {"mean_from_its_crystal_eV": {"r²SCAN": -0.97, "r²SCAN+rVV10": -1.12, "PBEsol": -0.66}, "mean_from_the_free_atom_eV": {"r²SCAN": -5.61, "r²SCAN+rVV10": -6.0, "PBEsol": -6.48, "HSE06": -5.54, "DD-PBE0": -5.57}, "r²SCAN_lowest_sites": {"cell 1": {"from_its_crystal_eV": -1.33, "charge_correction_in_that_eV": 0.24, "film's_bonds_changed": {"broken": {"Ca–O": 21, "Mg–O": 13, "Si–O": 4}, "made": {"Ca–O": 19, "Mg–O": 13, "Si–O": 3}}, "neighbours_Å": "O 1.79, O 2.15, O 2.19, O 2.21, O 2.22, Si 2.59", "guest's_Bader_charge_e": 1.8, "cell's_moment_μB": 1.0, "guest's_Hirshfeld_moment_μB": 0.82, "highest_filled_level": {"over_the_film's_valence_edge_eV": 2.74, "share_on_the_guest": 0.75}, "lowest_empty_level": {"over_the_film's_valence_edge_eV": 4.32, "share_on_the_guest": 0.7}, "atoms_within_3.6_Å_of_the_guest_xyz": "O -0.54 -1.32 -1.09; O -1.86 -0.15 1.07; O 1.27 1.73 0.42; O 1.20 -1.35 1.28; O 1.91 -0.22 -1.11; Si -2.00 1.20 -1.14; Si 2.50 1.16 -0.54; Mg -2.35 -1.66 -0.18; Ca 0.56 -0.28 -3.04; O -0.46 1.09 2.91; Si -1.79 0.18 2.64; Mg 0.52 -0.94 3.16; O -3.13 -0.02 -1.26; Mg 1.62 1.88 2.43; Si 1.10 -2.99 1.49; Ca 0.85 -3.17 -1.38"}, "cell 2": {"from_its_crystal_eV": -0.6, "charge_correction_in_that_eV": 0.23, "film's_bonds_changed": {"broken": {"Ca–O": 1, "Mg–O": 2, "Si–O": 2}, "made": {"Mg–O": 3}}, "neighbours_Å": "O 1.94, O 1.99, O 2.06, O 2.24, Si 2.64", "guest's_Bader_charge_e": 1.81, "cell's_moment_μB": 1.0, "guest's_Hirshfeld_moment_μB": 0.87, "highest_filled_level": {"over_the_film's_valence_edge_eV": 2.19, "share_on_the_guest": 0.79}, "lowest_empty_level": {"over_the_film's_valence_edge_eV": 3.54, "share_on_the_guest": 0.78}}}}, "+2": {"mean_from_its_crystal_eV": {"r²SCAN": -1.78, "r²SCAN+rVV10": -1.99, "PBEsol": -1.45}, "mean_from_the_free_atom_eV": {"r²SCAN": -6.42, "r²SCAN+rVV10": -6.86, "PBEsol": -7.27, "HSE06": -6.52, "DD-PBE0": -6.71}, "r²SCAN_lowest_sites": {"cell 1": {"from_its_crystal_eV": -1.73, "charge_correction_in_that_eV": 0.91, "film's_bonds_changed": {"broken": {"Ca–O": 20, "Mg–O": 12, "Si–O": 4}, "made": {"Ca–O": 19, "Mg–O": 13, "Si–O": 3}}, "neighbours_Å": "O 1.74, O 1.98, O 2.07, O 2.08, O 2.18, Si 2.57", "guest's_Bader_charge_e": 2.08, "cell's_moment_μB": 0, "highest_filled_level": {"over_the_film's_valence_edge_eV": 0.73, "share_on_the_guest": 0.25}, "lowest_empty_level": {"over_the_film's_valence_edge_eV": 2.85, "share_on_the_guest": 0.73}, "atoms_within_3.6_Å_of_the_guest_xyz": "O -0.52 -1.16 -1.19; O -1.61 -0.27 1.11; O 1.02 -1.14 1.40; O 1.79 -0.14 -1.06; O 1.18 1.78 0.42; Si -2.07 1.13 -1.02; Si 2.45 1.23 -0.50; Mg -2.21 -1.85 -0.04; Si -1.76 0.12 2.69; Si 0.80 -2.79 1.42; Ca 0.65 -0.37 -3.15; O -0.48 1.05 3.08; O -3.16 -0.11 -1.08; O -0.50 -3.26 0.61; Mg 1.63 1.84 2.48; Mg 0.51 -0.93 3.35; O -1.75 1.63 -2.59; Ca 0.90 -3.21 -1.35"}, "cell 2": {"from_its_crystal_eV": -1.83, "charge_correction_in_that_eV": 0.5, "film's_bonds_changed": {"broken": {"Ca–O": 17, "Mg–O": 13, "Si–O": 4}, "made": {"Ca–O": 20, "Mg–O": 18, "Si–O": 3}}, "neighbours_Å": "O 1.99, O 2.02, O 2.18, O 2.21, O 2.52, O 2.82, Mg 2.89", "guest's_Bader_charge_e": 1.54, "cell's_moment_μB": 2.0, "guest's_Hirshfeld_moment_μB": 1.59, "highest_filled_level": {"over_the_film's_valence_edge_eV": 3.37, "share_on_the_guest": 0.76}, "atoms_within_3.6_Å_of_the_guest_xyz": "O -1.68 -0.03 -1.07; O 1.27 -1.51 -0.42; O 1.42 1.36 0.93; O 0.66 1.55 -1.43; O -1.41 1.94 0.75; O -1.38 -2.09 1.28; Mg -1.33 2.16 -1.28; Si 1.67 2.29 -0.41; Mg -2.16 0.45 1.87; Si 2.17 -1.46 -1.81; O -0.52 0.55 3.09; Ca 2.85 -0.43 1.36; Si -2.04 -0.17 -2.64; O 1.36 -0.80 -3.07; Mg 0.67 0.96 -3.38; Ca 0.23 -3.54 0.51"}}}, "+3": {"mean_from_its_crystal_eV": {"r²SCAN": -2.61, "r²SCAN+rVV10": -2.86, "PBEsol": -2.16}, "mean_from_the_free_atom_eV": {"r²SCAN": -7.26, "r²SCAN+rVV10": -7.74, "PBEsol": -7.99, "HSE06": -7.79, "DD-PBE0": -8.33}, "r²SCAN_lowest_sites": {"cell 1": {"from_its_crystal_eV": -2.54, "charge_correction_in_that_eV": 1.43, "film's_bonds_changed": {"broken": {"Ca–O": 10, "Mg–O": 3}, "made": {"Ca–O": 9, "Mg–O": 1}}, "neighbours_Å": "O 1.96, O 2.06, O 2.07, O 2.09, O 2.15, O 2.20", "guest's_Bader_charge_e": 2.05, "cell's_moment_μB": 1.0, "guest's_Hirshfeld_moment_μB": 0.86, "highest_filled_level": {"over_the_film's_valence_edge_eV": 1.98, "share_on_the_guest": 0.8}, "lowest_empty_level": {"over_the_film's_valence_edge_eV": 3.11, "share_on_the_guest": 0.8}, "atoms_within_3.6_Å_of_the_guest_xyz": "O -0.77 -1.73 0.50; O -0.15 -0.38 -2.02; O 0.62 1.97 0.03; O 1.94 -0.76 0.21; O 0.45 0.23 2.09; O -1.95 0.70 0.74; Si 2.00 -0.28 1.83; Mg -1.39 -0.74 2.45; Si -1.63 -0.95 -2.51; O -2.79 -0.29 -1.58; Ca 2.10 -1.19 -2.22; Si -3.20 0.63 -0.31; Ca -0.95 2.28 2.17; Si -0.52 -3.33 0.67; Mg -0.58 3.30 -1.16; Si 1.92 3.00 -0.04"}, "cell 2": {"from_its_crystal_eV": -2.69, "charge_correction_in_that_eV": 1.32, "film's_bonds_changed": {"broken": {"Ca–O": 17, "Mg–O": 14, "Si–O": 4}, "made": {"Ca–O": 20, "Mg–O": 18, "Si–O": 3}}, "neighbours_Å": "O 1.83, O 1.99, O 2.12, O 2.15, O 2.30, O 2.69", "guest's_Bader_charge_e": 1.99, "cell's_moment_μB": 1.0, "guest's_Hirshfeld_moment_μB": 0.88, "highest_filled_level": {"over_the_film's_valence_edge_eV": 1.46, "share_on_the_guest": 0.8}, "lowest_empty_level": {"over_the_film's_valence_edge_eV": 2.96, "share_on_the_guest": 0.78}, "atoms_within_3.6_Å_of_the_guest_xyz": "O -1.42 -0.19 -1.14; O 1.32 -1.44 -0.39; O 1.45 1.25 0.91; O 0.67 1.49 -1.39; O -1.31 1.72 0.81; O -1.26 -2.02 1.26; Si 1.73 2.23 -0.39; Mg -2.09 0.29 1.97; Mg -1.29 2.37 -1.17; O -0.35 0.35 3.02; Si 2.24 -1.47 -1.79; Si -1.91 -0.23 -2.71; Ca 3.01 -0.45 1.34; O 1.44 -0.82 -3.05; Mg 0.76 0.94 -3.39"}}}, "+4": {"mean_from_its_crystal_eV": {"r²SCAN+rVV10": -2.01, "PBEsol": -1.68}, "mean_from_the_free_atom_eV": {"r²SCAN": -6.35, "r²SCAN+rVV10": -6.88, "PBEsol": -7.51, "HSE06": -6.83, "DD-PBE0": -7.26}, "r²SCAN_lowest_sites": {"cell 1": {"from_its_crystal_eV": -1.92, "charge_correction_in_that_eV": 2.74, "film's_bonds_changed": {"broken": {"Ca–O": 11, "Mg–O": 3}, "made": {"Ca–O": 10, "Mg–O": 1}}, "neighbours_Å": "O 1.86, O 1.90, O 1.98, O 2.03, O 2.06, O 2.14", "guest's_Bader_charge_e": 2.38, "cell's_moment_μB": 0, "lowest_empty_level": {"over_the_film's_valence_edge_eV": 1.64, "share_on_the_guest": 0.78}, "atoms_within_3.6_Å_of_the_guest_xyz": "O -0.17 -0.22 -1.84; O -0.72 -1.70 0.44; O 1.85 -0.69 0.23; O -1.79 0.70 0.64; O 0.67 1.95 0.06; O 0.42 0.23 2.09; Si 1.99 -0.23 1.86; Mg -1.33 -0.75 2.55; Si -1.59 -0.90 -2.50; Si -3.15 0.64 -0.34; O -2.80 -0.31 -1.59; Ca -0.90 2.33 2.19; Ca 2.27 -1.17 -2.25; Si -0.46 -3.31 0.65; Mg -0.54 3.30 -1.15; O -1.31 -2.49 -2.21; Si 1.97 2.99 -0.03"}, "cell 2": {"charge_correction_in_that_eV": 2.69, "film's_bonds_changed": {"broken": {"Ca–O": 17, "Mg–O": 13, "Si–O": 4}, "made": {"Ca–O": 20, "Mg–O": 18, "Si–O": 3}}, "neighbours_Å": "O 1.79, O 1.86, O 1.94, O 2.04, O 2.15", "guest's_Bader_charge_e": 2.31, "cell's_moment_μB": 0, "lowest_empty_level": {"over_the_film's_valence_edge_eV": 1.13, "share_on_the_guest": 0.78}}}}}, "doubts": ["Some of these results are doubtful; see the notes after them."], "notes_on_the_results": {"doubts": ["At charge +1 in cell 1, the charge may only just stay at the guest, as it didn't in the search's first look, which can have been at another site.", "At charge +2 in cell 2, the film ends 0.77 eV lower in r²SCAN once the guest is taken out again, and that gain isn't counted.", "At charge +2, the cells' sites rank quite differently in PBEsol than in r²SCAN, so the mean there is probably too high, and its levels unsure.", "At charge +3 in cell 2, the film ends 0.77 eV lower in r²SCAN once the guest is taken out again, and that gain isn't counted.", "At charge +4 in cell 2, the film ends 0.77 eV lower in r²SCAN once the guest is taken out again, and that gain isn't counted.", "At charge +4, the cells' sites rank quite differently in DD-PBE0 than in r²SCAN, so the mean there is probably too high, and its levels unsure."]}, "run_times": ["the guest's starting places, by geometry alone, 2 runs: 8 to 9 s each on 4 vCPUs (AMD EPYC 9755).", "relaxations with a learned potential, and not DFT, 20 runs (111 atoms): 8 to 41 s each on one shared H100.", "relaxations at each charge, in r²SCAN at the searches' cutoff, in our DFT code, 2 runs (111 atoms): 141 to 207 s each on one H100.", "relaxations at each charge, in r²SCAN at the searches' cutoff, in our DFT code, 12 runs (111 atoms): 344 to 1,733 s each on 4 vCPUs (AMD EPYC 9755).", "relaxations of the film with the guest taken out, in r²SCAN at the searches' cutoff, in our DFT code, 8 runs (110 atoms): 253 to 752 s each on 4 vCPUs (AMD EPYC 9755).", "single points in r²SCAN, with the search for lower states, in our DFT code, 8 runs (110 atoms): 91 to 270 s each on 8 vCPUs (AMD EPYC 9755).", "single points in r²SCAN, then r²SCAN+rVV10, then PBEsol, with the search for lower states, in our DFT code, 12 runs (110 to 111 atoms): 50 to 511 s each on 8 vCPUs (AMD EPYC, AMD EPYC 9755, Intel Xeon).", "single points in HSE06, then DD-PBE0, with the search for lower states, in our DFT code, 2 runs (110 atoms): 20 to 23 s each on one H200.", "single points in HSE06, then DD-PBE0, with the search for lower states, in our DFT code, 10 runs (111 atoms): 24 to 83 s each on one H100.", "the free atom in r²SCAN, in our DFT code (1 atoms): 245 s on 8 vCPUs (AMD EPYC).", "the free atom in r²SCAN+rVV10, in our DFT code (1 atoms): 95 s on 8 vCPUs (AMD EPYC).", "the free atom in PBEsol, in our DFT code (1 atoms): 60 s on 8 vCPUs (AMD EPYC).", "the free atom in HSE06, in our DFT code (1 atoms): 80 s on 8 vCPUs (AMD EPYC).", "the free atom in DD-PBE0, in our DFT code (1 atoms): 174 s on 8 vCPUs (AMD EPYC 9755).", "the guest's own crystal, relaxed in r²SCAN, in our DFT code (2 atoms): 14 s on 8 vCPUs (AMD EPYC).", "the guest's own crystal, relaxed in r²SCAN+rVV10, in our DFT code (2 atoms): 18 s on 8 vCPUs (AMD EPYC).", "the guest's own crystal, relaxed in PBEsol, in our DFT code (2 atoms): 10 s on 8 vCPUs (AMD EPYC)."]}